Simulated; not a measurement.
{"step": "Ta(NH2)Cp(CO)2* → TaCp(NH)(CO)2* + H*", "abbreviations": {"Cp": "cyclopentadienyl, C5H5"}, "face": "ε-TaN(10-11)", "about": "Part of a network of reactions for the thermal atomic layer deposition of TaN on itself. The slab was cut from the crystal at rev-vdW-DF2's lattice (a = 5.210, c = 2.913 Å), and is 9.2 Å thick, with its lowest 58% of atoms held and N outermost. In rev-vdW-DF2 it had the lowest surface energy of 12 endings with the film's own formula, of 4 low-index faces that aren't polar, each in its smallest cell. In rev-vdW-DF2's tests of this slab with Cl, CO and an adatom, a finer k-mesh than the energies' moved an energy of adsorption by up to 0.02 eV (0.7%), a wider cell (where the site was the same) by 0.006 eV (0.3%), and more held layers by 0.03 eV (1.1%), where the percentages are of those energies' mean size. Vibrations are taken on a rigid slab, so by the reduced mass the stretch of a bond to one of its N, other than H's, can be a quarter or more too low. The film is taken to be this form of the crystal, though it may grow in another, or be amorphous.", "method": "Plane-wave PAW DFT in our DFT code. rev-vdW-DF2 made the structures and vibrations, from starts that learned potentials proposed, and r²SCAN+rVV10, optB88-vdW and RPBE are single points on those structures. optB88-vdW is close kin to rev-vdW-DF2, so their agreement shows little, and RPBE has no dispersion, so it binds large fragments too weakly. A star marks what is adsorbed. Each fragment is alone in its cell on a clean face, where a film that grows is crowded and rough. Energies are electronic, with no zero-point energy unless they say so. The slab is Ta84N84, with its lowest 98 atoms held, in a cell of 1.96 nm² by 27.5 Å, with a dipole correction. Its k-mesh is 2×2 shifted for structures and 2×2 shifted for energies, which are extrapolated from a Gaussian smearing of 0.2 eV. Each energy had a search for lower electronic states. rev-vdW-DF2's also tested for a magnet, and the other methods have spin only where it found one. Wavenumbers are with the slab held still, so by the reduced mass the stretch of a bond to one of its atoms is too low, by up to about half where that atom is much the lighter. Reactants and products are each at their lowest found, and apart, from runs that aren't among those timed here. Atoms count as bonded within 1.22 times the sum of their covalent radii plus 0.1 Å, and hollows of different stacking aren't told apart.", "search": "The learned potential PET-MAD began 18 scans and 40 guesses with the bonds half made, and refined the lowest, which it also tried at 24 other places. Another learned potential climbed from 32 copies of the lowest tops. DFT tried 3 of the lowest paths, and a lower one may exist. Moves between sites and conformers are taken to be faster than the step. One calculator jumped between all these structures, which is the likely cause of any warning on its trajectory's energy.", "known_errors": ["Against 15 barriers of small molecules on Ru, Rh, Ir and NiAl, derived from measurements (three are those of functionals that match molecular beams, one of them RPBE), the mean absolute error was 0.41 eV (46% of the mean size) in rev-vdW-DF2, 0.50 (55%) in r²SCAN+rVV10, 0.35 (39%) in optB88-vdW and 0.16 (18%) in RPBE. On average rev-vdW-DF2 put the 7 from the gas 0.56 eV (77%) too low, the 5 splittings on the surface 0.29 eV (31%) too low and the 3 recombinations 0.28 eV (22%) too high. In rev-vdW-DF2, 29 differences between them of over 0.2 eV (0.87 on average) were 58% off, and 86% had the right sign. So rev-vdW-DF2 missed our pass mark (0.2 eV and 25%, with differences under 50% off and 85% right in sign). RPBE met it. Trends between faces are barely tested. No measured case had a halogen, a precursor or a large ligand, or was on Mo or a silicide.", "In all 26 whole reactions that were checked against tabulated enthalpies (of metal halides, carbonyls and RuO₄), all four methods put the way from the gaseous precursor to the film too far uphill, by a mean 1.6 to 1.9 eV a molecule (47% to 57% of the mean size). Their spread doesn't show this error, and how it's shared among the steps is unknown.", "A random 162 steps were searched again on PET-MAD alone, about three times as hard and from another seed. In rev-vdW-DF2 its top was over 0.1 eV lower (about 14% of a typical barrier) in 24, and that much higher in 11. Only 10 of the lower ones were converged saddles that lead to the products, and those were at most 0.5 eV lower.", "As a test of the program alone, VASP made r²SCAN+rVV10 single points on the same structures for 1099 steps of smaller fragments without spin. Its barriers differed from our DFT code's by a mean 0.004 eV (0.6% of their mean size), and by at most 0.03."], "outcome": "The top is a saddle that was converged on DFT's forces, with a negative curvature along its mode. DFT relaxations from its two sides gave the structures before and after it. Those could stop at 0.05 eV/Å, so either may be a shelf and no true minimum.", "top_above_the_reactants_eV": {"rev-vdW-DF2": 0.36, "r²SCAN+rVV10": 0.34, "optB88-vdW": 0.45, "RPBE": 0.57, "range": "0.23 eV, 53% of their mean size (0.11 eV without RPBE)"}, "reaction_energy_eV": {"rev-vdW-DF2": -1.16, "r²SCAN+rVV10": -1.21, "optB88-vdW": -1.14, "RPBE": -0.94, "range": "0.27 eV, 24% of their mean size (0.07 eV without RPBE)", "signs": "agree"}, "rates": {"about": "By transition-state theory, at kT/h over the highest in free energy of the top and the two sides, with no tunnelling, diffusion or count of equivalent paths. Where two fragments meet, a constant is per site, and is to be multiplied by both coverages. The adsorbate's atoms vibrate harmonically on a rigid slab, with imaginary modes and those under 50 cm⁻¹ raised to that, which understates the entropy of what is loosely bound.", "°C": [200, 300, 400], "forward": {"rev-vdW-DF2_zero_point_change_to_the_top_eV": -0.16, "rev-vdW-DF2_prefactor_over_the_top_at_300_°C_per_s": "1.8e+12", "log10_rate_constant_per_s": {"rev-vdW-DF2": [10.1, 10.5, 10.8], "r²SCAN+rVV10": [10.3, 10.6, 10.9], "optB88-vdW": [9.1, 9.7, 10.1], "RPBE": [7.8, 8.6, 9.2], "range": [2.5, 2.0, 1.7], "range_without_RPBE": [1.2, 0.9, 0.8]}}, "backward": {"rev-vdW-DF2_zero_point_change_to_the_top_eV": -0.02, "rev-vdW-DF2_prefactor_over_the_top_at_300_°C_per_s": "8.3e+12", "log10_rate_constant_per_s": {"rev-vdW-DF2": [-3.1, -0.2, 1.8], "r²SCAN+rVV10": [-3.4, -0.6, 1.5], "optB88-vdW": [-3.8, -0.8, 1.2], "RPBE": [-3.0, -0.2, 1.8], "range": [0.8, 0.6, 0.6], "range_without_RPBE": [0.7, 0.6, 0.6]}}}, "in_rev-vdW-DF2": {"apart": {"Ta(NH2)Cp(CO)2*": "Ta to 2 N and 3 Ta; C to 2 Ta (×2); O to 1 Ta; O to 2 Ta; N to 1 Ta", "TaCp(NH)(CO)2*": "Ta to 1 N and 3 Ta; C to 3 Ta (×2); O to 2 Ta; O to 1 Ta; N to 2 Ta", "H*": "H to 2 Ta"}, "along_the_path": {"before": {"eV_against_the_top_on_the_structures_mesh": -0.36, "parting_N16–H18_Å": 1.02, "bonded": "Ta to 1 N and 3 Ta; C to 3 Ta; O to 2 Ta; C to 2 Ta; O to 1 Ta; N to 1 Ta"}, "top": {"eV_against_the_top_on_the_structures_mesh": 0.0, "parting_N16–H18_Å": 1.21, "bonded": "Ta to 1 N and 3 Ta; C to 3 Ta (×2); O to 2 Ta; O to 1 Ta; N to 2 Ta; H to 1 Ta"}, "after": {"eV_against_the_top_on_the_structures_mesh": -1.44, "parting_N16–H18_Å": 2.41, "bonded": "Ta to 1 N and 3 Ta; C to 3 Ta (×2); O to 2 Ta; O to 1 Ta; N to 2 Ta; H to 2 Ta"}}, "at_the_top": {"bonds_to_the_slab_Å": {"Ta1–N(s)": [2.17], "Ta1–Ta(s)": [2.89, 2.92, 3.3], "C12–Ta(s)": [2.22, 2.43, 2.48], "O13–Ta(s)": [2.2, 2.27], "C14–Ta(s)": [2.21, 2.26, 2.76], "O15–Ta(s)": [2.03], "N16–Ta(s)": [2.29, 2.4], "H18–Ta(s)": [1.98]}, "own_bonds_Å": {"Ta1–C2": 2.41, "Ta1–C4": 2.4, "C2–C4": 1.43, "Ta1–C6": 2.4, "C4–C6": 1.42, "Ta1–C8": 2.4, "C6–C8": 1.43, "Ta1–C10": 2.42, "C2–C10": 1.42, "C8–C10": 1.43, "Ta1–C12": 2.2, "C12–O13": 1.42, "Ta1–C14": 2.15, "C14–O15": 1.37, "Ta1–N16": 2.25, "N16–H18": 1.21}, "bader_charge_e": -2.36, "bader_charges_e": {"Ta1": 1.91, "C2": -0.12, "C4": -0.14, "C6": -0.13, "C8": -0.17, "C10": -0.16, "C12": -0.48, "O13": -1.12, "C14": -0.41, "O15": -1.1, "N16": -1.28}, "work_function_eV": {"clean": 4.27, "with_it": 3.98}, "d_band_centre_of_the_bonded_atoms_when_clean_eV": 0.92, "largest_move_of_a_slab_atom_Å": 0.19, "wavenumbers_cm-1": "578i 61 70 89 121 151 155 214 266 305 317 325 327 331 352 369 385 443 492 501 519 572 600 605 635 673 805 824 827 830 838 881 904 906 918 997 1005 1046 1054 1063 1115 1141 1245 1354 1360 1416 1424 1655 3124 3137 3144 3154 3162 3401", "structure_Å": "Ta1 0.00 0.00 1.29; C2 -0.91 -0.79 3.37; H3 -1.47 -1.73 3.37; C4 -1.47 0.50 3.11; H5 -2.51 0.70 2.88; C6 -0.41 1.44 3.16; H7 -0.50 2.51 2.99; C8 0.80 0.74 3.42; H9 1.79 1.19 3.49; C10 0.48 -0.64 3.57; H11 1.18 -1.45 3.78; C12 0.05 2.01 0.40; O13 -0.11 3.40 0.67; C14 -1.75 -1.09 0.67; O15 -2.89 -1.49 1.31; N16 2.04 -0.88 0.93; H17 2.38 -1.23 1.82; H18 3.09 -0.35 0.64; Ta(s) -0.92 -2.01 -1.17; Ta(s) -1.53 1.17 -0.91; N(s) 0.11 -0.17 -0.88; Ta(s) 2.07 0.91 -0.51; Ta(s) 1.08 3.53 -1.18; Ta(s) -1.65 4.55 -0.52; Ta(s) -3.69 -0.94 -0.48; Ta(s) 2.25 -2.54 -0.80"}}, "notes": ["Whatever has over nine atoms other than H is in a wider cell than the rest. Each energy is taken against its own cell's clean slab."], "run_times": ["a search for a fragment's poses with the learned potential PET-MAD (186 atoms): 2,661 s on 16 vCPUs (Intel Xeon).", "a search for a step's saddles with the learned potential PET-MAD (186 atoms): 1,903 s on 16 vCPUs (Intel Xeon).", "rev-vdW-DF2 search for a saddle and its ends in our DFT code, with the learned potential PET-MAD choosing the steps (186 atoms): 12,631 s on 16 vCPUs (Intel Xeon).", "rev-vdW-DF2 relaxation of a slab in our DFT code (168 atoms): 202 s on 16 vCPUs (Intel Xeon).", "a run of our DFT code that needed more memory, 2 runs (168 to 186 atoms): 312 to 523 s each on 16 vCPUs (AMD EPYC, Intel Xeon).", "rev-vdW-DF2 single point on a slab in our DFT code, with a search for lower electronic states, 2 runs (168 to 186 atoms): 890 to 1,267 s each on 32 vCPUs (AMD EPYC, Intel Xeon).", "r²SCAN+rVV10 single point on a slab in our DFT code, with a search for lower electronic states, 2 runs (168 to 186 atoms): 493 to 1,000 s each on 16 vCPUs (AMD EPYC, Intel Xeon).", "optB88-vdW single point on a slab in our DFT code, with a search for lower electronic states, 2 runs (168 to 186 atoms): 406 to 496 s each on 16 vCPUs (Intel Xeon).", "RPBE single point on a slab in our DFT code, with a search for lower electronic states, 2 runs (168 to 186 atoms): 243 to 431 s each on 16 vCPUs (AMD EPYC, Intel Xeon).", "rev-vdW-DF2 single point on a slab in our DFT code, with a search for lower electronic states (168 atoms): 192 s on 16 vCPUs (AMD EPYC).", "searches for saddles and their ends with a learned potential, and not DFT (186 atoms): 27 s on one shared H100.", "rev-vdW-DF2 force constants of an adsorbate by finite differences in our DFT code, 3 runs (186 atoms): 3,772 to 6,665 s each on 16 vCPUs (AMD EPYC, Intel Xeon)."]}